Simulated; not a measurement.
{"material": "V₃Sb on diamond(110)", "family": "contacts to diamond", "design": {"semiconductor": "diamond", "face": "(110)", "contact": "V3Sb", "termination": null}, "name": "V₃Sb on diamond(110)", "semiconductor": "diamond", "semiconductor_face": "(110)", "contact": "V3Sb", "contact_structure": "relaxed from COD 1538993", "contact_space_group": "Pm-3n", "spin": "none, so any magnetic order is left out", "terminating_element": null, "segregated_element": null, "method": "Periodic cells of alternating semiconductor and contact, each with two interfaces and its own orientation of the contact, which takes the strain. The learned potential PET-MAD chose each cell's endings and arrangement. Our DFT code then relaxed all but the semiconductor's middle in r²SCAN (PAW, 480 eV). A barrier joins r²SCAN's Fermi level to the bulk's HSE06 band edges through the electrostatic potential in that middle, with spin–orbit coupling in the valence edge. It and the interface energy are means of the cell's two interfaces. The interface energy is against the bulk semiconductor and the strained contact, whose strain energy is the learned potential's, at the chemical potentials given, which are in the middle of any range that is left free, and against the pure element for any added atoms. That with no reservoir has each cell at the potentials that favour it least, of those that the two crystals allow. A relaxation has settled once its forces are under 0.12 eV/Å and the next step promises under 0.03 eV, or once they are under 0.35 eV/Å and two steps have gained under 0.03 eV.", "check_against_measurements": {"summary": "This method failed its comparison with measurements on such contacts. Against published hole barriers of 38 contacts on bare or terminated diamond, it was 0.62 eV off (root mean square), and 0.31 eV too high on average. The difference between two contacts or terminations was 0.66 eV off, which ties with the 0.67 eV of predicting none. Compounds and interface energies are unchecked. That comparison came before terminated faces were made to keep their order, and a rerun of most of those cases was no better. The calculated gap is 5.30 eV, against a measured 5.47 (as quoted by Baumann and Nemanich, Journal of Applied Physics 83, 2072, 1998). So these values are this method's, and aren't known to be a real contact's.", "properties": {}}, "notes": ["with one cell, the barrier is that of the arrangement found, and another search could give a different one", "every interface is clean and at 0 K; the search lets the outer 3 to 4 Å of each crystal mix, which for a reactive metal can take up most or all of the contact, as that may be only 11 Å thick", "the search is short and can miss the lowest arrangement, and the barriers have no image lowering or band bending", "the k-mesh is shifted to leave out the zone's centre, so states at a band's very edge aren't sampled; a negative barrier means that the Fermi level lies in the band, and its size is rough", "VASP supplied the band edges' small steps from the k-mesh to the true extrema, and the spin–orbit shift"], "electron_barrier_eV": 4.4, "hole_barrier_eV": 0.89, "hse06_band_gap_eV": 5.3, "interface_energy_J_per_m2": 3.02, "interface_energy_with_no_reservoir_J_per_m2": 3.1, "values_are": "means over the cells", "cells_without_a_result": 0, "barrier_standard_error_eV": 0.14, "barrier_standard_error_is": "from the 0.14 eV by which such a contact's cells usually scatter", "chemical_potentials_against_the_elements_eV": {"C": 0.0, "V": -0.19, "Sb": -0.56}, "cells": [{"contact_face": "(110)", "contact_strains_percent": [2.7, 2.7], "area_angstrom2": 35.9, "formula": "C112Sb8V26", "electron_barrier_eV": 4.4, "hole_barrier_eV": 0.89, "interface_energy_J_per_m2": 3.02, "k_mesh": [6, 4, 1], "largest_force_eV_per_angstrom": 0.251, "relaxation_settled": true, "thickest_mixed_layer_angstrom": 0.0, "contact_atoms": 34, "contact_atoms_over_3.6_angstrom_from_the_semiconductors": 22, "structure_from_the_learned_potential": {"lattice_angstrom": [[5.035, 0.0, 0.0], [0.0, 7.121, 0.0], [-1.263, -1.779, 32.481]], "species": ["V", "V", "Sb", "Sb", "V", "V", "V", "V", "C", "C", "C", "C", "C", "C", "C", "C", "C", "C", "C", "C", "C", "C", "C", "C", "C", "C", "C", "C", "C", "C", "C", "C", "C", "C", "C", "C", "C", "C", "C", "C", "C", "C", "C", "C", "C", "C", "C", "C", "C", "C", "C", "C", "C", "C", "C", "C", "C", "C", "C", "C", "C", "C", "C", "C", "C", "C", "C", "C", "C", "C", "C", "C", "C", "C", "C", "C", "C", "C", "C", "C", "C", "C", "C", "C", "C", "C", "C", "C", "C", "C", "C", "C", "C", "C", "C", "C", "C", "C", "C", "C", "C", "C", "C", "C", "C", "C", "C", "C", "C", "C", "C", "C", "C", "C", "C", "C", "C", "C", "C", "C", "V", "V", "V", "V", "Sb", "Sb", "V", "V", "V", "V", "V", "V", "Sb", "Sb", "V", "V", "V", "V", "V", "V", "Sb", "Sb", "V", "V", "V", "V"], "cartesian_positions_angstrom": [[0.002, 4.121, -10.72], [2.52, 2.392, -10.62], [2.518, 5.255, -9.921], [0.001, 1.318, -9.849], [0.0, 5.73, -8.735], [2.523, 0.761, -8.576], [3.787, 3.367, -8.461], [1.258, 3.362, -8.459], [2.516, 6.235, -6.964], [1.252, 5.35, -6.946], [3.779, 5.35, -6.953], [1.297, 1.8, -6.924], [3.741, 1.801, -6.927], [0.002, 2.627, -6.9], [2.519, 2.679, -6.847], [-0.003, 6.172, -6.838], [1.267, 0.883, -5.684], [2.519, 7.114, -5.683], [3.77, 0.883, -5.691], [5.036, 0.016, -5.684], [1.257, 4.44, -5.668], [3.784, 4.443, -5.673], [5.037, 3.548, -5.665], [2.522, 3.585, -5.633], [2.518, 6.224, -4.418], [1.262, 1.785, -4.411], [1.257, 5.346, -4.418], [3.774, 1.772, -4.414], [3.782, 5.346, -4.42], [0.002, 6.237, -4.404], [5.031, 2.668, -4.409], [2.523, 2.672, -4.403], [0.0, 0.0, -3.147], [3.777, 4.451, -3.147], [0.0, 3.561, -3.147], [3.777, 0.89, -3.147], [2.518, 0.0, -3.147], [1.259, 4.451, -3.147], [2.518, 3.561, -3.147], [1.259, 0.89, -3.147], [1.259, 1.78, -1.888], [0.0, 6.231, -1.888], [1.259, 5.341, -1.888], [0.0, 2.67, -1.888], [3.777, 1.78, -1.888], [2.518, 6.231, -1.888], [3.777, 5.341, -1.888], [2.518, 2.67, -1.888], [2.518, 3.561, -0.629], [1.259, 0.89, -0.629], [2.518, 0.0, -0.629], [1.259, 4.451, -0.629], [0.0, 3.561, -0.629], [3.777, 0.89, -0.629], [0.0, 0.0, -0.629], [3.777, 4.451, -0.629], [3.777, 5.341, 0.629], [2.518, 2.67, 0.629], [3.777, 1.78, 0.629], [2.518, 6.231, 0.629], [1.259, 5.341, 0.629], [0.0, 2.67, 0.629], [1.259, 1.78, 0.629], [0.0, 6.231, 0.629], [0.0, 0.0, 1.888], [3.777, 4.451, 1.888], [0.0, 3.561, 1.888], [3.777, 0.89, 1.888], [2.518, 0.0, 1.888], [1.259, 4.451, 1.888], [2.518, 3.561, 1.888], [1.259, 0.89, 1.888], [1.259, 1.78, 3.147], [0.0, 6.231, 3.147], [1.259, 5.341, 3.147], [0.0, 2.67, 3.147], [3.777, 1.78, 3.147], [2.518, 6.231, 3.147], [3.777, 5.341, 3.147], [2.518, 2.67, 3.147], [1.259, 4.447, 4.408], [1.257, 0.89, 4.404], [5.038, 3.559, 4.405], [2.519, 3.56, 4.409], [3.775, 0.893, 4.399], [3.778, 4.45, 4.406], [2.517, -0.003, 4.407], [5.035, -0.001, 4.406], [3.772, 1.781, 5.654], [2.508, 2.67, 5.662], [1.258, 5.34, 5.661], [1.254, 1.772, 5.654], [0.001, 2.675, 5.662], [5.031, 6.232, 5.662], [3.776, 5.335, 5.664], [2.522, 6.227, 5.663], [3.775, 0.898, 6.902], [1.258, 0.894, 6.91], [1.259, 4.458, 6.916], [2.519, -0.004, 6.915], [2.515, 3.565, 6.924], [-0.002, 7.118, 6.917], [3.778, 4.45, 6.928], [0.003, 3.561, 6.927], [3.78, 1.8, 8.135], [1.257, 1.768, 8.177], [2.516, 2.65, 8.173], [0.004, 2.655, 8.18], [1.258, 5.359, 8.2], [3.782, 5.331, 8.203], [2.528, 6.218, 8.202], [5.033, 6.224, 8.205], [1.262, 4.384, 9.35], [3.78, 0.902, 9.358], [1.26, 0.841, 9.412], [2.56, 0.021, 9.444], [4.997, 0.02, 9.444], [2.515, 3.568, 9.456], [0.011, 3.567, 9.462], [3.78, 4.439, 9.484], [2.517, 1.59, 10.966], [0.01, 1.595, 10.968], [3.782, 6.099, 11.088], [1.259, 3.956, 11.252], [1.26, 6.665, 12.362], [3.776, 3.474, 12.434], [3.777, 0.612, 13.128], [1.259, 2.34, 13.234], [2.501, 5.067, 14.193], [0.018, 5.066, 14.192], [3.775, 2.371, 14.962], [1.259, 0.609, 14.948], [3.776, 6.866, 15.793], [1.258, 3.25, 15.817], [3.775, 4.193, 16.586], [1.258, 5.922, 16.592], [2.517, 1.486, 17.495], [-0.001, 1.487, 17.496], [3.774, 5.922, 18.401], [1.257, 4.193, 18.407], [3.774, 3.249, 19.175], [1.257, 6.867, 19.198], [3.774, 0.608, 20.045], [1.256, 2.372, 20.031], [2.532, 5.066, 20.796], [-0.021, 5.068, 20.796]]}, "structure_relaxed_in_r2scan": {"lattice_angstrom": [[5.035, 0.0, 0.0], [0.0, 7.121, 0.0], [-1.26, -1.779, 32.367]], "species": ["V", "V", "Sb", "Sb", "V", "V", "V", "V", "C", "C", "C", "C", "C", "C", "C", "C", "C", "C", "C", "C", "C", "C", "C", "C", "C", "C", "C", "C", "C", "C", "C", "C", "C", "C", "C", "C", "C", "C", "C", "C", "C", "C", "C", "C", "C", "C", "C", "C", "C", "C", "C", "C", "C", "C", "C", "C", "C", "C", "C", "C", "C", "C", "C", "C", "C", "C", "C", "C", "C", "C", "C", "C", "C", "C", "C", "C", "C", "C", "C", "C", "C", "C", "C", "C", "C", "C", "C", "C", "C", "C", "C", "C", "C", "C", "C", "C", "C", "C", "C", "C", "C", "C", "C", "C", "C", "C", "C", "C", "C", "C", "C", "C", "C", "C", "C", "C", "C", "C", "C", "C", "V", "V", "V", "V", "Sb", "Sb", "V", "V", "V", "V", "V", "V", "Sb", "Sb", "V", "V", "V", "V", "V", "V", "Sb", "Sb", "V", "V", "V", "V"], "cartesian_positions_angstrom": [[0.001, 4.11, -10.655], [2.519, 2.374, -10.578], [2.519, 5.2, -9.897], [0.001, 1.326, -9.794], [0.002, 5.735, -8.76], [2.519, 0.732, -8.63], [3.791, 3.367, -8.397], [1.247, 3.366, -8.396], [2.517, 6.218, -6.962], [1.259, 5.344, -6.943], [3.778, 5.349, -6.946], [1.308, 1.808, -6.933], [3.731, 1.808, -6.937], [0.001, 2.634, -6.876], [2.52, 2.695, -6.815], [0.002, 6.176, -6.854], [1.269, 0.88, -5.69], [2.521, 7.114, -5.698], [3.769, 0.882, -5.696], [5.036, 0.022, -5.707], [1.256, 4.437, -5.668], [3.782, 4.439, -5.676], [5.036, 3.546, -5.65], [2.52, 3.584, -5.624], [2.522, 6.234, -4.418], [1.262, 1.782, -4.41], [1.256, 5.351, -4.414], [3.776, 1.775, -4.413], [3.783, 5.344, -4.418], [-0.0, 6.24, -4.411], [5.034, 2.664, -4.395], [2.521, 2.672, -4.388], [0.0, 0.0, -3.147], [3.777, 4.451, -3.147], [0.0, 3.561, -3.147], [3.777, 0.89, -3.147], [2.518, 0.0, -3.147], [1.259, 4.451, -3.147], [2.518, 3.561, -3.147], [1.259, 0.89, -3.147], [1.259, 1.78, -1.888], [0.0, 6.231, -1.888], [1.259, 5.341, -1.888], [0.0, 2.67, -1.888], [3.777, 1.78, -1.888], [2.518, 6.231, -1.888], [3.777, 5.341, -1.888], [2.518, 2.67, -1.888], [2.518, 3.561, -0.629], [1.259, 0.89, -0.629], [2.518, 0.0, -0.629], [1.259, 4.451, -0.629], [0.0, 3.561, -0.629], [3.777, 0.89, -0.629], [0.0, 0.0, -0.629], [3.777, 4.451, -0.629], [3.777, 5.341, 0.629], [2.518, 2.67, 0.629], [3.777, 1.78, 0.629], [2.518, 6.231, 0.629], [1.259, 5.341, 0.629], [0.0, 2.67, 0.629], [1.259, 1.78, 0.629], [0.0, 6.231, 0.629], [0.0, 0.0, 1.888], [3.777, 4.451, 1.888], [0.0, 3.561, 1.888], [3.777, 0.89, 1.888], [2.518, 0.0, 1.888], [1.259, 4.451, 1.888], [2.518, 3.561, 1.888], [1.259, 0.89, 1.888], [1.259, 1.78, 3.147], [0.0, 6.231, 3.147], [1.259, 5.341, 3.147], [0.0, 2.67, 3.147], [3.777, 1.78, 3.147], [2.518, 6.231, 3.147], [3.777, 5.341, 3.147], [2.518, 2.67, 3.147], [1.26, 4.454, 4.409], [1.257, 0.891, 4.404], [5.036, 3.565, 4.403], [2.519, 3.565, 4.405], [3.778, 0.892, 4.402], [3.777, 4.454, 4.411], [2.518, 0.004, 4.404], [5.034, -0.001, 4.407], [3.776, 1.79, 5.65], [2.516, 2.678, 5.666], [1.261, 5.345, 5.671], [1.26, 1.782, 5.661], [0.004, 2.676, 5.663], [5.037, 6.23, 5.671], [3.777, 5.343, 5.672], [2.519, 6.234, 5.668], [3.778, 0.899, 6.898], [1.258, 0.884, 6.913], [1.26, 4.459, 6.929], [2.521, 0.002, 6.931], [2.516, 3.57, 6.935], [-0.003, 7.122, 6.932], [3.779, 4.454, 6.938], [0.006, 3.568, 6.933], [3.778, 1.807, 8.14], [1.259, 1.768, 8.166], [2.514, 2.658, 8.188], [0.005, 2.66, 8.188], [1.26, 5.358, 8.226], [3.777, 5.333, 8.215], [2.527, 6.221, 8.21], [5.028, 6.219, 8.211], [1.26, 4.393, 9.373], [3.777, 0.916, 9.33], [1.259, 0.853, 9.391], [2.567, 0.029, 9.45], [4.988, 0.028, 9.45], [2.518, 3.564, 9.462], [0.001, 3.565, 9.462], [3.777, 4.437, 9.478], [2.505, 1.587, 10.912], [0.014, 1.586, 10.912], [3.777, 6.073, 11.145], [1.26, 3.954, 11.277], [1.26, 6.668, 12.311], [3.777, 3.42, 12.414], [3.778, 0.594, 13.095], [1.26, 2.33, 13.172], [2.501, 5.057, 14.113], [0.018, 5.057, 14.113], [3.777, 2.354, 14.937], [1.26, 0.6, 14.903], [3.777, 6.843, 15.754], [1.26, 3.246, 15.763], [3.777, 4.182, 16.544], [1.26, 5.904, 16.542], [2.519, 1.479, 17.443], [0.0, 1.479, 17.443], [3.777, 5.905, 18.343], [1.259, 4.183, 18.34], [3.777, 3.247, 19.121], [1.259, 6.843, 19.13], [3.777, 0.601, 19.981], [1.26, 2.354, 19.947], [2.536, 5.058, 20.772], [-0.018, 5.058, 20.772]]}}], "notes_on_the_results": {"notes": ["the search could add or remove atoms at the chemical potentials given, as if from a reservoir, and the interface energy includes what that gained; had the two crystals been their only source, with pure elements left over, the same cells would give 3.10 J/m², or less if those elements reacted in turn"]}, "run_times": ["structure search with the learned potential PET-MAD (146 atoms): 1,296 s on 16 vCPUs (AMD EPYC).", "r²SCAN relaxation in our DFT code (146 atoms): 331 s on 16 vCPUs (AMD EPYC).", "r²SCAN single point in our DFT code (146 atoms): 533 s on 16 vCPUs (Intel Xeon)."]}